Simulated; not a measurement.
{"formula": "PdAl", "space_group": "Pm-3m", "property": "relaxed structure and ground state", "method": {"name": "vdW-DF-cx", "program": "VASP 6.6.1", "in_general": "The crystal is relaxed with density functional theory in VASP, a plane-wave PAW code, using vdW-DF-cx, a nonlocal van der Waals functional, with spin. DFT starts from a learned potential's guess (PET-MAD or PET-OMat) where that lies near the starting structure, and from the starting structure too where the guess goes far. A few collinear magnetic orders are tried wherever a moment survives, and the relaxation keeps the starting symmetry unless such an order lowers it. All this is at 0 K, for perfectly ordered crystals, without zero-point energy, spin–orbit coupling or a Hubbard U. VASP gives the energies, forces and stresses, and our own optimiser moves the atoms and the cell, with the stress corrected for the finite cutoff."}, "structure": {"cell": {"a": 3.05}, "sites": [["Pd", "1a", 0, 0, 0], ["Al", "1b", 0.5, 0.5, 0.5]], "relaxed_in": "vdW-DF-cx", "starting_structure": "a calculated one from the Materials Project", "before_relaxation": {"space_group": "Pm-3m", "cell": {"a": 3.051}, "sites": [["Pd", "1a", 0, 0, 0], ["Al", "1b", 0.5, 0.5, 0.5]]}}, "values": {"volume_Å3_per_atom": 14.18, "density_g_per_cm3": 7.81, "formation_energy_eV_per_atom": -0.881, "band_gap_eV": 0.0, "magnetic_order": "none"}, "notes_on_the_results": {"notes": ["Relaxed PdAl: space group Pm-3m, 2 atoms in the primitive cell, 14.18 Å³ per atom, 7.81 g/cm³", "Neighbours: Pd has 8 Al at 2.64 Å and 6 Pd at 3.05 Å. Al has 8 Pd at 2.64 Å and 6 Al at 3.05 Å.", "Formation energy: −0.881 eV per atom, from fcc Pd (space group Fm-3m) and fcc Al (space group Fm-3m).", "Magnetism: no moments. No lower state came from starting with parallel spins.", "Band gap (vdW-DF-cx): none, so it is a metal. The density of states at the Fermi level, averaged over about 0.1 eV, is 0.31 per eV per atom."]}, "run_times": {"this_calculation": ["VASP, vdW-DF-cx single point, 3 runs (2 atoms, light settings): from 9 s (1,372 k-points) to 16 s (1,372 k-points, spin-polarised) on 16 vCPUs, summing to 38 s.", "The learned potential PET-OMat, finite-difference Hessian to precondition DFT's relaxation, 2 runs (2 atoms): 8 to 9 s each on 4 vCPUs (AMD EPYC).", "VASP, vdW-DF-cx relaxation, 2 runs (2 atoms, 3 steps): 32 s (1,458 k-points) and 43 s (4,000 k-points) on 16 vCPUs (Intel Xeon).", "VASP, vdW-DF-cx single point with band energies (2 atoms, 1,458 k-points, bands at 140 k-points): 99 s on 16 vCPUs (AMD EPYC).", "Together these used 58 vCPU-minutes."]}}